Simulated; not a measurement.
{"fragment": "AlH3(N(CH3)3)", "formula": "AlC3H12N", "covered_by": "Al*, 16 in the cell, or 14.3 a nm²", "face": "Mo(110)", "about": "Part of a network of reactions for the thermal atomic layer deposition of Mo on itself. The slab was cut from the crystal at rev-vdW-DF2's lattice (a = 3.149 Å), and is 6.7 Å thick, with its lowest 50% of atoms held. In rev-vdW-DF2's tests of this slab with Cl, CO and an adatom, a finer k-mesh than the energies' moved an energy of adsorption by up to 0.03 eV (1.5%), a wider cell (where the site was the same) by 0.02 eV (0.8%), and more held layers by 0.02 eV (0.9%), where the percentages are of those energies' mean size. ", "method": "Plane-wave PAW DFT in our DFT code. rev-vdW-DF2 made the structures and vibrations, from starts that learned potentials proposed, and r²SCAN+rVV10, optB88-vdW and RPBE are single points on those structures. optB88-vdW is close kin to rev-vdW-DF2, so their agreement shows little. RPBE has no dispersion, so it binds large fragments too weakly, to the slab and to each other. A star marks what is adsorbed. Energies are electronic, with no zero-point energy unless they say so. PET-MAD ran with D3 dispersion. The slab is Mo64, with its lowest 32 atoms held, in a cell of 1.12 nm² by 27.5 Å, with a dipole correction. Its k-mesh is 2×2 shifted for structures and 3×3 for energies, which are extrapolated from a Gaussian smearing of 0.2 eV. Each energy had a search for lower electronic states. rev-vdW-DF2's also tested for a magnet, and the other methods have spin only where it found one. In a bond or a structure the slab's atoms are marked (s) and the layer's (l), and z is from the slab's highest atom under the layer alone. Atoms count as bonded within 1.22 times the sum of their covalent radii plus 0.1 Å, and hollows of different stacking aren't told apart. Wavenumbers are with the slab held still, so by the reduced mass the stretch of a bond to one of its atoms is too low, by up to about half where that atom is much the lighter. The layer is held still too, so the stretch of a heavy atom's bond to one of its light atoms can be several times too low. The layer serves as the surface. Its atoms stay near their places in the lowest arrangement found in which all touch the slab, and none of the slab's moves by over about 1.8 Å. Each energy is taken against that layer alone. Whatever the equation names is added to the whole layer. Whether such a layer would form, or last at a process's temperature, isn't tested here.", "the_layer_alone_in_rev-vdW-DF2": {"copies_by_their_bonds": {"Al to 3 Mo": 16}, "contacts_of_bonding_length_between_copies": {"Al–Al": 48}}, "known_errors": ["Against 9 binding energies of H, O and small molecules on Ru, Rh and Ir, derived from measurements, the mean absolute error was 0.33 eV (29% of the mean size) in rev-vdW-DF2, 0.49 (43%) in r²SCAN+rVV10, 0.33 (29%) in optB88-vdW and 0.29 (25%) in RPBE. In rev-vdW-DF2, all of them were too strong. RPBE's error is mostly that of NH₃ and two alkanes, which it binds too weakly or not at all. In rev-vdW-DF2, 7 differences between them of over 0.2 eV (0.61 on average) were 25% off, and 100% had the right sign. So rev-vdW-DF2 missed our pass mark (0.2 eV and 25%, with differences under 50% off and 85% right in sign). Trends between faces are barely tested. No measured case had a halogen, a precursor or a large ligand, or was on Mo or a compound.", "In all 26 whole reactions that were checked against tabulated enthalpies (of metal halides, carbonyls and RuO₄), all four methods put the way from the gaseous precursor to the film too far uphill, by a mean 1.6 to 1.9 eV a molecule (47% to 57% of the mean size). Their spread doesn't show this error, and how it's shared among the steps is unknown.", "That check is of clean faces. Among spectators only two values were checked, water's binding among O on Ru and CO's barrier to burning among O on Rh (with 0.44 of a layer, against the measured 0.5), and the mean absolute error was 0.18 eV (20% of the mean size) in rev-vdW-DF2, 0.33 (37%) in r²SCAN+rVV10, 0.18 (21%) in optB88-vdW and 0.27 (30%) in RPBE. These are too few for a pass.", "A lower arrangement may exist. A fragment that is no step's reactant has seldom had such a start.", "Of 161 random states and tops on covered faces, a search twice as long from another seed found one lower by over 0.1 eV for 29 (18%), by 1.12 eV at most, and only a higher one for 25. It found one for 1 of the 2 that had none.", "In 14 random cases with no spin in the narrower cells, VASP's r²SCAN+rVV10 gave the saddles' heights over their two ends within 0.008 eV of this program's on average (1.0% of their mean size), and 0.04 eV at worst."], "search": "The learned potential PET-MAD relaxed 112 starts, and then 96 changes to the lowest. The starts brought the free molecule down onto the layer, and as that could bond its centre to the surface, 72 more were docked. Another learned potential relaxed the lowest again, with more starts. DFT relaxed 5 of the proposed structures.", "reaction": "AlH3(N(CH3)3)(g) → AlH3(N(CH3)3)*", "its_energy_eV": {"covered": {"rev-vdW-DF2": -1.7, "r²SCAN+rVV10": -2.14, "optB88-vdW": -1.64, "RPBE": -0.83, "range": "1.31 eV, 83% of their mean size (0.50 eV without RPBE)", "signs": "agree"}, "clean": {"rev-vdW-DF2": -3.54, "r²SCAN+rVV10": -3.95, "optB88-vdW": -3.43, "RPBE": -2.6}}, "rise_from_the_clean_face_eV": {"rev-vdW-DF2": 1.84, "r²SCAN+rVV10": 1.82, "optB88-vdW": 1.78, "RPBE": 1.76, "range": "0.08 eV, 4% of their mean size (0.06 eV without RPBE)", "signs": "agree"}, "in_rev-vdW-DF2": {"bonded": "Al to 4 Al; H to 1 Al (×3)", "bonded_on_the_clean_face": "Al to 3 Mo; H to 1 Mo (×3)", "bonds_to_the_slab_Å": {"Al1–Al(l)": [2.48, 2.75, 2.77, 2.93], "H15–Al(l)": [1.75], "H16–Al(l)": [1.73], "H17–Al(l)": [1.72]}, "own_bonds_Å": {"Al1–N6": 2.04, "C2–N6": 1.49, "N6–C7": 1.49, "N6–C11": 1.48, "Al1–H15": 1.72, "Al1–H16": 1.83, "Al1–H17": 1.85}, "bader_charge_e": "not given, as its basins were doubtful", "work_function_eV": {"the_layer_alone": 4.59, "with_it": 2.71}, "wavenumbers_cm-1": "34 50 57 120 148 167 234 253 274 283 296 356 409 410 478 507 647 728 793 955 974 981 999 1035 1081 1082 1173 1217 1224 1227 1284 1320 1391 1394 1424 1428 1432 1433 1441 1451 1455 1462 2926 2929 2933 3008 3011 3012 3040 3042 3043", "structure_Å": "Al1 0.00 0.00 3.93; C2 0.58 -1.45 6.36; H3 1.65 -1.31 6.14; H4 0.22 -2.31 5.77; H5 0.43 -1.64 7.43; N6 -0.17 -0.23 5.95; C7 -1.61 -0.41 6.26; H8 -1.74 -0.58 7.35; H9 -2.00 -1.27 5.70; H10 -2.17 0.49 5.96; C11 0.36 0.97 6.65; H12 -0.19 1.85 6.33; H13 0.25 0.84 7.74; H14 1.42 1.10 6.40; H15 0.99 1.40 3.82; H16 -1.36 1.23 3.85; H17 1.64 -0.85 3.78; Al(l) -0.85 -1.54 2.18; Al(l) -1.64 1.33 2.15; Al(l) 1.99 -1.18 2.13; Al(l) 1.30 1.60 2.10"}, "doubts": ["Some of these results are doubtful; see the notes after them."], "notes_on_the_results": {"doubts": ["In rev-vdW-DF2 1 of 3 starts of AlH3(N(CH3)3)* on the clean face didn't stay as they were. The lowest of those became AlH2(N(CH3)3)* + H*, 0.11 eV above the given state, which may be short-lived.", "On PET-MAD 71 of 112 starts of AlH3(N(CH3)3)* on the clean face broke up, so it may split as it lands. Its state is only the lowest that stayed whole."]}, "run_times": ["a search for a fragment's layers with the learned potential PET-MAD (82 atoms): 610 s on 16 vCPUs (AMD EPYC).", "anneals by molecular dynamics, and relaxations with a learned potential, and not DFT (80 atoms): 119 s on one shared H100.", "relaxations with a learned potential, and not DFT, 2 runs (80 to 97 atoms): 1 to 15 s each on one shared H100.", "rev-vdW-DF2 relaxation of a slab in our DFT code, 8 runs (80 to 97 atoms): 33 to 576 s each on 16 vCPUs (AMD EPYC, Intel Xeon).", "rev-vdW-DF2 single point on a slab in our DFT code, with a search for lower electronic states, 4 runs (80 to 97 atoms): 63 to 523 s each on 16 vCPUs (AMD EPYC, Intel Xeon).", "a search for a fragment's poses with the learned potential PET-MAD (97 atoms): 1,166 s on 16 vCPUs (Intel Xeon).", "r²SCAN+rVV10 single point on a slab in our DFT code, with a search for lower electronic states, 2 runs (80 to 97 atoms): 279 to 371 s each on 16 vCPUs (Intel Xeon).", "optB88-vdW single point on a slab in our DFT code, with a search for lower electronic states, 2 runs (80 to 97 atoms): 54 to 86 s each on 16 vCPUs (AMD EPYC).", "RPBE single point on a slab in our DFT code, with a search for lower electronic states, 2 runs (80 to 97 atoms): 42 to 92 s each on 16 vCPUs (AMD EPYC, Intel Xeon).", "rev-vdW-DF2 force constants of an adsorbate by finite differences in our DFT code, 3 runs (97 atoms): 579 to 2,149 s each on 16 vCPUs (AMD EPYC, Intel Xeon)."]}